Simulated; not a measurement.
{"formula": "CaLa2Ga6", "space_group": "P6/mmm", "property": "optical response and colour of a metal", "method": {"name": "r²SCAN", "program": "dft", "known_error": "In our tests on 21 metals, its reflectance near 633 nm missed the measured one by 4 percentage points in the median, but by 19 to 28 in copper, TiN and AuAl₂, and in an earlier test by 38 in VN."}, "notes": ["The spectrum is that of independent particles, without local fields or spin–orbit coupling. The free electrons' damping isn't calculated, but taken as 0.1 eV. The transitions between bands are smeared by 0.1 eV, and their lifetimes, which would smooth peaks and dips, are left out.", "A reflectance is a flat surface's at normal incidence, and the colour is that of its mirror reflection in daylight. They and ε are means over polarisations. The film is free-standing and has that mean ε, and the sunlight is AM1.5G. The sphere is far smaller than the wavelength, and a value for a range is a mean over photon energy. The dip is the lowest clear local minimum from 390 to 750 nm, and its place is only rough.", "r²SCAN misplaces the f levels of La, so the transitions from or to them are unreliable.", "The lowest plasmon is taken as the first energy at which ε₁ rises through zero with an ε₂ under 2, or under 5 if that zero is sharp. The strongest peak of energy loss can lie far higher. Over 8 eV ε₁ often grazes zero, so the plasmon can be many eV wide, and another zero could have counted. Its energy hasn't been tested against measurement."], "values": {"unscreened_plasma_energy_of_free_electrons_eV": 3.13, "polarisation_of_plasmon_and_onset": "none, as they are those of the mean ε", "lowest_plasmon_eV": 13.09, "interband_onset_eV": null, "reflectance_percent": {"450 nm": 44, "550 nm": 43, "633 nm": 45, "650 nm": 46}, "permittivity_at_633_nm": {"ε1": 1.3, "ε2": 14}, "dip_in_reflectance": {"wavelength_nm": 540, "reflectance_percent": 43}, "interband_ε2": {"0.5 eV": 32, "0.75 eV": 27, "1 eV": 24, "1.25 eV": 15, "1.5 eV": 22, "2 eV": 13, "3 eV": 15, "5 eV": 9.3}, "colour_CIELAB": {"L*": 72, "a*": 2, "b*": -2, "C*": 3}, "sunlight_absorbed_by_an_opaque_piece_percent": 50, "daylight_through_a_10_nm_film_percent": 33, "width_of_hyperbolic_range_eV": 0.0, "absorption_of_a_small_sphere_in_water_um2_per_um3": {"400 to 700 nm": 14, "700 to 1350 nm": 6.9}, "mean_interband_ε2_from_800_to_2500_nm": 23}, "structure": {"cell": {"a": 7.406, "c": 4.477}, "sites": [["Ca", "1a", 0, 0, 0], ["La", "2c", "1/3", "2/3", 0], ["Ga", "6k", 0.3332, 0, 0.5]], "relaxed_in": "r²SCAN", "starting_structure": "a calculated one from the Alexandria database"}, "ground_state": {"method": "r²SCAN", "program": "dft", "energy_above_hull_meV_per_atom": 11, "magnetic_order": "none"}, "notes_on_the_results": {"notes": ["The mean ε₁ first rises through zero at 0.88 eV, but with an ε₂ of 27 that is too damped to count as a plasmon. The lowest zero that is sharp, or has little loss, is the plasmon at 13.09 eV.", "Up to 8 eV, the mean ε₂ of the transitions between bands has a local peak of 22 at 1.5 eV. It is already over 1 at 0.3 eV, the lowest energy that is looked at, so no onset is given. A clear window, in which it stays under 1 just above the plasmon, is looked for only where the plasmon lies under 5 eV.", "At 633 nm, by axis, ε is −0.84 + 17i across c and 5.5 + 7.1i along c. Depending on the polarisation, it reflects 52% across c and 30% along c, a contrast of 22 points.", "Between 0.5 and 5 eV, a small sphere of it in water absorbs with its most prominent peak at 1.23 eV, where its cross-section for each volume is 7.5 μm² per μm³ and ε is −1.7 + 11i for the polarisation that absorbs most. By 5 eV that cross-section has risen further, to 57. The sphere's plasmon needs ε₁ near −3.5 and a small ε₂.", "From 2.90 eV to 4.70 eV, ε₁ is negative for one polarisation and positive for another, and that is the widest of several such stretches. But to count as hyperbolic it has to be larger in size than ε₂ in both, and no such range is 0.05 eV wide. Within that stretch it comes nearest at 3.24 eV, where ε is −3.4 + 13i across c and 3.4 + 13i along c."]}, "run_times": {"this_property": ["r²SCAN single point with independent-particle optics (9 atoms, 360 k-points, 89 empty bands, k·p interpolation between the k-points): 37 min on 4 vCPUs (AMD EPYC)."]}}